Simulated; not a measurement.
{"formula": "MnRh6SiAs3", "space_group": "P-6m2", "property": "magnetic moments under pressure", "method": {"name": "r²SCAN, from cells of slightly less and more volume with the shape and atoms relaxed, at 0 K", "program": "dft", "known_error": "In our tests of r²SCAN on three strongly magnetic metals, the net moment's fall with pressure was within 12% of the measured one in two of them, but three times too small in YFe₂, and in 29 crystals whose d ln m/d ln V was 1 or more, another meta-GGA found no magnetic order in half, and typically differed by a factor of two in the rest."}, "notes": ["The remaining notes are on the crystal's structure and ground state.", "r²SCAN can give a metal moments that are too large, or that the real one lacks, and can choose the wrong order."], "values": {"log_moment_slope_with_log_volume": 0.28, "hydrostatic_bulk_modulus_GPa": 201}, "structure": {"cell": {"a": 7.206, "c": 3.602}, "sites": [["Mn", "1a", 0, 0, 0], ["Rh", "3j", 0.5334, 0.4666, 0], ["Rh", "3k", 0.1974, 0.8026, 0.5], ["Si", "1c", "1/3", "2/3", 0], ["As", "3k", 0.814, 0.186, 0.5]], "relaxed_in": "r²SCAN", "starting_structure": "a guess, made by putting other elements into another crystal's structure, and relaxing or resizing it with learned potentials"}, "ground_state": {"method": "r²SCAN", "program": "dft", "energy_above_hull_meV_per_atom": 5, "magnetic_order": "ferromagnetic"}, "notes_on_the_results": {"notes": ["With 2% less and more volume (steps of 0.02 in ln V), and the shape and atoms relaxed, in the same magnetic order, the pressure changes by +4.22 and −3.83 GPa, which is a bulk modulus of 201 GPa. Each 1% of volume changes a by 0.28% and c by 0.43%.", "The integral of the spin density's size, which is 0.47 μB per atom, changes by −0.56% when squeezed and by +0.57% when stretched, so d ln m/d ln V is 0.28. The net moment changes by −0.021 and +0.022 μB per formula unit."]}, "run_times": {"this_property": ["r²SCAN relaxation in a fixed cell, 7 runs (11 atoms, 686 k-points, spin-polarised): from 17 s (2 steps) to 76 s (3 steps) on 16 vCPUs, summing to 4.0 min."]}}